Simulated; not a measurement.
{"formula": "Hf2TaGa2", "space_group": "P4/mbm", "property": "magnetic moments under pressure", "method": {"name": "r²SCAN, from cells of slightly less and more volume with the shape and atoms relaxed, at 0 K", "program": "dft", "known_error": "In our tests of r²SCAN on three strongly magnetic metals, the net moment's fall with pressure was within 12% of the measured one in two of them, but three times too small in YFe₂, and in 29 crystals whose d ln m/d ln V was 1 or more, another meta-GGA found no magnetic order in half, and typically differed by a factor of two in the rest."}, "notes": ["The values leave out spin–orbit coupling.", "The remaining notes are on the crystal's structure and ground state.", "The magnetic orders were compared without spin–orbit coupling, which is strong on Ta, and can change which is lowest."], "caution": "The crystal's structure or ground state is in some doubt; see the notes after the results.", "values": {"log_moment_slope_with_log_volume": 12.1, "hydrostatic_bulk_modulus_GPa": 146}, "structure": {"cell": {"a": 7.058, "c": 3.648}, "sites": [["Hf", "4g", 0.1774, 0.6774, 0], ["Ta", "2b", 0, 0, 0.5], ["Ga", "4h", 0.3748, 0.8748, 0.5]], "relaxed_in": "r²SCAN", "starting_structure": "a calculated one from the Alexandria database"}, "ground_state": {"method": "r²SCAN", "program": "dft", "energy_above_hull_meV_per_atom": 56, "magnetic_order": "antiferromagnetic", "kind_of_order_is_decided_in_this_method": false}, "notes_on_the_results": {"notes": ["With 2% less and more volume (steps of 0.02 in ln V), and the shape and atoms relaxed, in the same magnetic order, the pressure changes by +3.03 and −2.81 GPa, which is a bulk modulus of 146 GPa. Each 1% of volume changes a by 0.29% and c by 0.42%.", "The integral of the spin density's size, which is 0.15 μB per atom, changes by −28.42% when squeezed and by +19.90% when stretched, so d ln m/d ln V is 12.08.", "The remaining notes are on the crystal's structure and ground state.", "The magnetic order is undecided, since the lowest states are too close to rank with confidence. Only some starts reach its moments, and DFT often gives such a metal moments that the real one lacks, so this one's may not be real."]}, "run_times": {"this_property": ["r²SCAN relaxation in a fixed cell, 5 runs (20 atoms, 250 k-points, spin-polarised): from 72 s (1 step) to 2.0 min (2 steps) on 16 vCPUs (Intel Xeon), summing to 8.8 min."]}}